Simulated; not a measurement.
{"conductor": "NiAl (CsCl type)", "boundary": "Σ3 (112)[1-10] symmetric tilt boundary", "disorientation_deg": 60.0, "guest": "P in place of Al", "series": ["The resistance that guests add to the Σ3 (112)[1-10] symmetric tilt boundary of NiAl (CsCl type)", "The resistance that P adds to conductors' grain boundaries"], "method": "Landauer transmission at zero bias between two semi-infinite perfect crystals, from plane-wave PAW DFT in our DFT code, in r²SCAN, PBEsol and LAK (the meta-GGA of Lebeda, Aschebrock and Kümmel), all on one structure. The junction's potential comes from a slab of 86 atoms, with about 15 Å or more of each crystal, k-points that span 38 Å or more, a Gaussian smearing of 0.1 eV and no search for lower electronic states. Each crystal's potential comes from a bulk run of its own. The plane waves fade out smoothly around 480 eV in r²SCAN, 360 eV in PBEsol and 570 eV in LAK. The conductance per area, G, is averaged over the electrons' energies at 300 K, with the atoms at rest, and is summed over 1,192 inequivalent k-points in r²SCAN, which the program refined. With G₁ and G₂ the perfect crystals' ballistic conductances, the specific resistance is 1/G − (1/G₁ + 1/G₂)/2, a formula that takes the arriving electrons' directions to be randomised. 1 fΩ m² is 10⁻¹⁵ Ω m². Those sizes and methods are of the cell with 4.98 guests per nm². The clean boundary has the same cutoffs, in its own repeat.", "structure_found_by": "The clean boundary is flat, ordered and at 0 K. 1,011 trials on interatomic potentials, ranked by the learned potential PET-MAD, proposed its forms, at the crystal's own composition. r²SCAN relaxed the best in a periodic bicrystal, whose boundaries are about 13 Å apart, and this is the lowest that ended soundly, or the simplest that ties with it. It was then set between two perfect crystals at r²SCAN's lattice, which were held at the offset of that bicrystal's grains, and r²SCAN relaxed the 20 Å between them again, in a slab with about 7 Å or more of each. At 1.24 guests per nm², a learned potential proposed the guest's sites, r²SCAN relaxed 4 of them, and the lowest sound one was taken. Each denser cell starts from that site in a smaller repeat, with no new search, so it needn't be the lowest form at its coverage, and whether it would form wasn't calculated. Every cell was relaxed as a bicrystal with guests at one of its two boundaries, whose grains could part and slide, and then between perfect crystals as the clean one was. The guests are an ordered array, and not a random one. The dilute guest had no moment over 0.1 μB, so no cell has spin.", "tests": "On 15 ordered grain boundaries in 11 conductors, 25 Å of each crystal in the slab changed the resistance by at most 0.5%. Relaxing a region about 10 Å thicker around each of those boundaries changed its resistance by at most 2%. As a second code, SIESTA with TBtrans repeated 200 of our smaller ordered boundaries in PBEsol, on the same structures and by the same formula. Of those, 95 had a guest, and 183 were drawn at random. It gave no result on 2 more. Our DFT code's whole resistance differed from SIESTA's by a median 1.3%, and by at most 20%. In seven null tests, in which the guest was the host's own atom in a shaken supercell, the resistance came within 1.5% of the clean boundary's, and our margin for a real change is twice that. Without the refined run, what the guests add in the main method moved by a median 0.2% of the clean boundary's resistance, and by at most 3%, in 51 cells of 19 cases. A null test at copper's coherent twin was then 3.6% off, so without that run the margin is 7% at a boundary that reflects under a tenth.", "lab_check": "We found no usable measurement of what a known amount of an impurity adds to a boundary's resistance. On elemental metals' clean boundaries this method missed its lab check, as in earlier studies, since real polycrystals resisted up to several times as much.", "the_dilute_site": {"about": "In r²SCAN, PBEsol and RPBE, on r²SCAN's structures, scaled to each method's lattice, at a fixed length and at 0 K. A negative energy favours the boundary over the guest's lowest such site in the bulk. In 20 tests, twice the area moved such an energy by about 0.04 eV on average (3 to 6% of the mean size), and by 0.2 eV at most. The lab check above isn't of these energies.", "sort": "in place of Al", "distance_from_the_boundary's_plane_A": 1.35, "segregation_energy_eV": {"r²SCAN": -0.39, "PBEsol": -0.36, "RPBE": -0.38}}, "by_coverage": [{"guests_per_nm2": 1.24, "guests'_spacing_along_their_rows_and_between_those_A": [9.5, 8.5], "doubts": ["Some of these results are doubtful; see the notes after them."], "results": {"r²SCAN": {"specific_resistance_fOhm_m2": 0.363, "conductance_per_fOhm_m2": 0.7593, "perfect_crystal's_ballistic_conductance_per_fOhm_m2": 1.05, "percent_of_channels_reflected": 27.5, "program's_estimate_of_the_k_sum's_error_in_the_conductance_percent": 0.5}, "PBEsol": {"specific_resistance_fOhm_m2": 0.352, "conductance_per_fOhm_m2": 0.7674, "perfect_crystal's_ballistic_conductance_per_fOhm_m2": 1.05, "percent_of_channels_reflected": 27.0, "program's_estimate_of_the_k_sum's_error_in_the_conductance_percent": 0.6}, "LAK": {"specific_resistance_fOhm_m2": 0.378, "conductance_per_fOhm_m2": 0.7497, "perfect_crystal's_ballistic_conductance_per_fOhm_m2": 1.05, "percent_of_channels_reflected": 28.3, "program's_estimate_of_the_k_sum's_error_in_the_conductance_percent": 0.7}}, "clean_boundary's_specific_resistance_fOhm_m2": {"r²SCAN": 0.291, "PBEsol": 0.281, "LAK": 0.306}, "added_resistance_fOhm_m2": {"r²SCAN": 0.072, "PBEsol": 0.071, "LAK": 0.072}, "added_as_percent_of_the_clean": {"r²SCAN": 25, "PBEsol": 25, "LAK": 23}, "agreement": "All 3 methods with a value have it raise the resistance, by 23% to 25%.", "in_r²SCAN": {"guest's_neighbours_within_1.25_times_its_shortest_bonds_A": {"Ni": [2.26, 2.28, 2.28, 2.28, 2.41, 2.48, 2.49], "Al": [2.58, 2.83]}, "widening_over_the_clean_boundary_A": -0.03, "grains'_slide_from_the_start_A": 0.06, "largest_change_in_a_distance_under_3.5_A_from_the_start_A": 0.03, "guest's_Bader_charge_e": "left out, as the program doubted its basins"}, "notes_on_the_results": {"doubts": ["In r²SCAN and PBEsol and LAK this cell or the clean one lacks the second, refined self-consistent run, so their difference is less sure."]}}, {"guests_per_nm2": 2.49, "guests'_spacing_along_their_rows_and_between_those_A": [6.4, 6.3], "doubts": ["Some of these results are doubtful; see the notes after them."], "results": {"r²SCAN": {"specific_resistance_fOhm_m2": 0.425, "conductance_per_fOhm_m2": 0.7245, "perfect_crystal's_ballistic_conductance_per_fOhm_m2": 1.05, "percent_of_channels_reflected": 30.8, "program's_estimate_of_the_k_sum's_error_in_the_conductance_percent": 0.6}, "PBEsol": {"specific_resistance_fOhm_m2": 0.415, "conductance_per_fOhm_m2": 0.7312, "perfect_crystal's_ballistic_conductance_per_fOhm_m2": 1.05, "percent_of_channels_reflected": 30.4, "program's_estimate_of_the_k_sum's_error_in_the_conductance_percent": 0.7}, "LAK": {"specific_resistance_fOhm_m2": 0.435, "conductance_per_fOhm_m2": 0.7185, "perfect_crystal's_ballistic_conductance_per_fOhm_m2": 1.05, "percent_of_channels_reflected": 31.3, "program's_estimate_of_the_k_sum's_error_in_the_conductance_percent": 0.5}}, "clean_boundary's_specific_resistance_fOhm_m2": {"r²SCAN": 0.291, "PBEsol": 0.281, "LAK": 0.306}, "added_resistance_fOhm_m2": {"r²SCAN": 0.134, "PBEsol": 0.135, "LAK": 0.129}, "added_as_percent_of_the_clean": {"r²SCAN": 46, "PBEsol": 48, "LAK": 42}, "agreement": "All 3 methods with a value have it raise the resistance, by 42% to 48%.", "in_r²SCAN": {"guest's_neighbours_within_1.25_times_its_shortest_bonds_A": {"Ni": [2.24, 2.26, 2.29, 2.29, 2.31, 2.46, 2.46], "Al": [2.61, 2.8]}, "widening_over_the_clean_boundary_A": -0.04, "grains'_slide_from_the_start_A": 0.2, "largest_change_in_a_distance_under_3.5_A_from_the_start_A": 0.29, "guest's_Bader_charge_e": "left out, as the program doubted its basins"}, "notes_on_the_results": {"doubts": ["In r²SCAN and PBEsol and LAK this cell or the clean one lacks the second, refined self-consistent run, so their difference is less sure."]}}, {"guests_per_nm2": 4.98, "guests'_spacing_along_their_rows_and_between_those_A": [4.0, 5.0], "doubts": ["Some of these results are doubtful; see the notes after them."], "results": {"r²SCAN": {"specific_resistance_fOhm_m2": 0.574, "conductance_per_fOhm_m2": 0.654, "perfect_crystal's_ballistic_conductance_per_fOhm_m2": 1.05, "percent_of_channels_reflected": 37.5, "program's_estimate_of_the_k_sum's_error_in_the_conductance_percent": 0.6}, "PBEsol": {"specific_resistance_fOhm_m2": 0.563, "conductance_per_fOhm_m2": 0.6608, "perfect_crystal's_ballistic_conductance_per_fOhm_m2": 1.05, "percent_of_channels_reflected": 37.2, "program's_estimate_of_the_k_sum's_error_in_the_conductance_percent": 0.5}, "LAK": {"specific_resistance_fOhm_m2": 0.589, "conductance_per_fOhm_m2": 0.646, "perfect_crystal's_ballistic_conductance_per_fOhm_m2": 1.04, "percent_of_channels_reflected": 38.1, "program's_estimate_of_the_k_sum's_error_in_the_conductance_percent": 0.6}}, "clean_boundary's_specific_resistance_fOhm_m2": {"r²SCAN": 0.291, "PBEsol": 0.281, "LAK": 0.306}, "added_resistance_fOhm_m2": {"r²SCAN": 0.283, "PBEsol": 0.282, "LAK": 0.283}, "added_as_percent_of_the_clean": {"r²SCAN": 97, "PBEsol": 100, "LAK": 93}, "agreement": "All 3 methods with a value have it raise the resistance, by 93% to 100%.", "in_r²SCAN": {"guest's_neighbours_within_1.25_times_its_shortest_bonds_A": {"Ni": [2.25, 2.3, 2.33, 2.34, 2.47, 2.5, 2.67], "Al": [2.56, 2.78, 2.84]}, "widening_over_the_clean_boundary_A": -0.09, "grains'_slide_from_the_start_A": 0.11, "largest_change_in_a_distance_under_3.5_A_from_the_start_A": 0.11, "guest's_Bader_charge_e": -0.81}, "notes_on_the_results": {"doubts": ["In r²SCAN and PBEsol and LAK this cell or the clean one lacks the second, refined self-consistent run, so their difference is less sure."]}}], "the_boundary": {"about": "In r²SCAN, for the clean boundary in the periodic bicrystal. A bond joins unlike atoms within 3.1 Å. An atom is disturbed if its neighbours lie, as a root mean square, over a tenth of the shortest bond from their places in either grain.", "lattice_constants_A": [2.864, 2.864, 2.864], "energy_J_m2": 0.427, "excess_volume_A3_per_A2": 0.12, "repeat's_area_A2": 20.1, "the_boundary's_plane_is": "a mirror", "disturbed_atoms_per_nm2": 29.9, "net_bonds_missing_per_nm2": 10.0, "shortest_distances_A": {"bicrystal": {"Al–Al": 2.61, "Al–Ni": 2.43, "Ni–Ni": 2.52}, "bulk": {"Al–Al": 2.86, "Al–Ni": 2.48, "Ni–Ni": 2.86}}}, "structure_at_4.98_guests_per_nm2": {"guest's_place_among_the_atoms_between_counted_from_0": 14, "repeat_in_the_plane_A": [[4.05, 0.0, 0.0], [0.0, 4.9602, 0.0]], "lower_crystal": {"fills_the_heights_below_A": 2.98, "vectors_A": [[4.05, 0.0, 0.0], [0.0, 4.9602, 0.0], [-2.025, 1.6534, 1.1691]], "atoms_A": [["Ni", 1.012, 3.324, 3.564], ["Al", 1.012, 4.151, 5.902]]}, "atoms_between_A": [["Al", 1.012, 0.841, 3.562], ["Ni", 1.012, 3.315, 3.57], ["Al", 3.036, 2.504, 4.739], ["Ni", 3.036, 0.025, 4.721], ["Al", 1.011, 4.148, 5.894], ["Ni", 1.011, 1.674, 5.897], ["Al", 3.036, 0.854, 7.069], ["Ni", 3.035, 3.328, 7.088], ["Ni", 1.011, 0.018, 8.194], ["Al", 1.01, 2.498, 8.249], ["Al", 3.033, 4.138, 9.392], ["Ni", 3.037, 1.656, 9.477], ["Al", 1.012, 0.744, 10.521], ["Ni", 1.0, 3.233, 10.733], ["P", 3.028, 2.439, 11.588], ["Ni", 3.038, 0.144, 11.693], ["Ni", 1.026, 1.782, 12.87], ["Al", 1.015, 4.301, 12.991], ["Al", 3.045, 2.643, 14.145], ["Ni", 3.041, 0.176, 14.218], ["Ni", 1.018, 3.454, 15.253], ["Al", 1.017, 0.984, 15.294], ["Ni", 3.041, 1.776, 16.451], ["Al", 3.042, 4.267, 16.478], ["Al", 1.016, 2.616, 17.625], ["Ni", 1.016, 0.135, 17.643], ["Ni", 3.04, 3.435, 18.791], ["Al", 3.04, 0.962, 18.803], ["Al", 1.015, 4.272, 19.97], ["Ni", 1.015, 1.796, 19.978], ["Al", 3.039, 2.624, 21.136], ["Ni", 3.039, 0.147, 21.148], ["Al", 1.014, 0.963, 22.309], ["Ni", 1.014, 3.443, 22.305]], "upper_crystal": {"fills_the_heights_above_A": 22.891, "vectors_A": [[-4.05, 0.0, 0.0], [0.0, -4.9602, 0.0], [2.025, -1.6534, 1.1691]], "atoms_A": [["Ni", 1.013, 5.093, 17.63], ["Al", 1.013, 4.267, 19.968]]}}, "run_times": ["r²SCAN relaxation between two leads, in our DFT code (58 atoms): 12 s on one H200.", "r²SCAN relaxation of a bicrystal and its third vector, in our DFT code, 2 runs (88 to 176 atoms): 73 to 76 s each on 32 vCPUs (AMD EPYC).", "r²SCAN relaxation of a bicrystal and its third vector, in our DFT code, 2 runs (88 to 176 atoms): 11 s each on one H200.", "r²SCAN relaxation between two leads, in our DFT code, 3 runs (58 to 232 atoms): 34 to 636 s each on 32 vCPUs (AMD EPYC).", "r²SCAN transmission in our DFT code, 3 runs (86 to 344 atoms): 40 to 507 s each on one H100.", "PBEsol transmission in our DFT code, 2 runs (172 to 344 atoms): 113 to 341 s each on one H100.", "LAK transmission in our DFT code, 2 runs (172 to 344 atoms): 170 to 678 s each on one H100.", "PBEsol transmission in our DFT code, 2 runs (86 atoms): 559 to 1,078 s each on 32 vCPUs (AMD EPYC, Intel Xeon).", "LAK transmission in our DFT code, 2 runs (86 atoms): 248 to 1,607 s each on 32 vCPUs (AMD EPYC, Intel Xeon).", "r²SCAN relaxation of a bicrystal and its third vector, in our DFT code, 2 runs (44 atoms): 21 to 36 s each on 16 vCPUs (AMD EPYC).", "r²SCAN transmission in our DFT code (86 atoms): 435 s on 32 vCPUs (AMD EPYC)."]}